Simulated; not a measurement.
{"formula": "CaMg2In2", "space_group": "I4/mmm", "property": "electric field gradients and quadrupole couplings", "method": {"name": "r²SCAN", "program": "dft", "known_error": "In our tests on 74 crystals, 83 quadrupole couplings of various elements lay typically 10% from the measured ones, and within 25% four times in five, though small ones can be far off."}, "notes": ["The gradients are for atoms at rest. Vzz is the tensor's principal value of largest size. A coupling is the size of eQVzz/h, for the isotope's tabulated quadrupole moment Q (Stone, IAEA, INDC(NDS)-0833, 2021).", "Spin–orbit coupling is left out, which can move the gradients at and beside In. In our tests it moved some heavy elements' by next to nothing, and Bi's in Bi₂Se₃ by over half."], "caution": "Some of these results are doubtful; see the notes after them.", "values": {"sites": {"Ca": {"Vzz_1e21_V_per_m2": 0.92, "asymmetry": 0.0, "isotope": "43Ca", "quadrupole_coupling_size_MHz": 0.903, "highest_NQR_line_MHz": 0.194}, "Mg": {"Vzz_1e21_V_per_m2": -0.6, "asymmetry": 0.0, "isotope": "25Mg", "quadrupole_coupling_size_MHz": 2.89, "highest_NQR_line_MHz": 0.866}, "In": {"Vzz_1e21_V_per_m2": -5.98, "asymmetry": 0.0, "Vzz_axis": "along c (towards a neighbouring In)", "isotope": "115In", "quadrupole_coupling_size_MHz": 112, "highest_NQR_line_MHz": 18.6}}}, "structure": {"cell": {"a": 4.529, "c": 12.939}, "sites": [["Ca", "2a", 0, 0, 0], ["Mg", "4d", 0, 0.5, 0.25], ["In", "4e", 0, 0, 0.3926]], "relaxed_in": "r²SCAN", "starting_structure": "a calculated one from the Alexandria database"}, "ground_state": {"method": "r²SCAN", "program": "dft", "energy_above_hull_meV_per_atom": 30, "magnetic_order": "none"}, "notes_on_the_results": {"notes": ["By Löwdin's projections, In's p orbital along the axis of Vzz holds 1.04 electrons, and the two across it 1.06 each on average. These counts move charge from anions to cations, so they compare only between sites with like neighbours, and to about 0.03 electron. In our tests an imbalance of under 0.2 electron followed the gradient poorly.", "At Ca and Mg, a coarser mesh of k-points may change the gradient by up to a quarter, or by 0.04 × 10²¹ V/m² where it is small."]}, "run_times": {"this_property": ["r²SCAN single point with electric field gradients, 2 runs (5 atoms): 15 s (1,600 k-points) and 18 s (3,087 k-points) on 4 vCPUs (AMD EPYC).", "r²SCAN single point (5 atoms, 800 k-points): 10 s on 4 vCPUs (AMD EPYC).", "Together these used 2.9 vCPU-minutes."]}}